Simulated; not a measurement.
{"formula": "TlNiO3", "space_group": "P2_1/c", "property": "a calculation that gave no result", "of": {"calculation": "a fit to the energies of spin orders", "settings": {"transition": "Curie"}}, "method": {"name": "a fit to the energies of spin orders, for the crystal as relaxed in r²SCAN+U (U = 2.4 eV on Ni)", "program": "The DFT code for the ground state"}, "notes": ["The remaining notes are on the crystal's structure and ground state.", "In our tests on oxides of divalent Mn or Ni, the gap in r²SCAN with a U was mostly too narrow, by up to 1.8 eV.", "r²SCAN+U can choose the wrong magnetic order, or give one to a crystal that really has none."], "caution": "Some of these results are doubtful; see the notes after them.", "structure": {"cell": {"a": 5.262, "b": 5.383, "c": 9.226, "beta": 124.81}, "sites": [["Tl", "4e", 0.2328, 0.0498, 0.7485], ["Ni", "2a", 0, 0, 0], ["Ni", "2d", 0.5, 0, 0.5], ["O", "4e", 0.1572, 0.1969, 0.4464], ["O", "4e", 0.2487, 0.7128, 0.4403], ["O", "4e", 0.3647, 0.0454, 0.2603]], "relaxed_in": "r²SCAN+U (U = 2.4 eV on Ni)", "starting_structure": "a measured one from the Crystallography Open Database"}, "ground_state": {"method": "r²SCAN+U", "program": "dft", "energy_above_hull_meV_per_atom": 49, "magnetic_order": "ferromagnetic"}, "notes_on_the_results": {"notes": ["Those differ slightly, which adds to the error of any difference between the runs, and can by itself fail a check.", "The calculation in r²SCAN+U (U = 2.4 eV on Ni) gave no ordering temperature. The couplings were to be fitted to the energies of collinear orders. 13 runs were made, in cells of up to 40 atoms, of which 10 are left out, for moments that changed their sizes or directions. The k-meshes have 48 to 96 points. That leaves too few to fix the couplings, so there are no values. Spins that turn over or change size with their order don't follow a Heisenberg model.", "The remaining notes are on the crystal's structure and ground state.", "The gap depends on the magnetic order: on the k-points of the final runs in r²SCAN+U, an order with opposed spins at +18.0 meV per Ni has a gap about 0.6 eV wider than the given order's."]}, "run_times": {"this_calculation": ["r²SCAN+U single point, 12 runs (spin-polarised): from 15 s (20 atoms, 96 k-points) to 51 s (40 atoms, 48 k-points) on 16 vCPUs (AMD EPYC), summing to 6.3 min.", "r²SCAN+U single point (20 atoms, 96 k-points, spin-polarised): 34 s on 16 vCPUs (AMD EPYC).", "Together these used 1.8 vCPU-hours."]}}